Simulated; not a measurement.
{"series": "dissociative adsorption, as the site's atoms change (reaction: Si₂H₆(g) → Si₂H₅* + H*; crystal: Ge; face: (001)-2×1; cover of the other sites: H; site: the two atoms of one dimer)", "what_changes": "the site's atoms", "about": "These values are gathered from the members' own records, and the series may have further members that aren't given here. A pair of members is compared in the methods that have both. The methods disagree on it if two put it in opposite orders, each by more than any stated margin, and it's otherwise too close to tell if one is within that margin. Signs are counted likewise. A percentage is null where the mean size is within the margin. Agreement between methods doesn't show that they're right.", "quantities": [{"quantity": "the barrier from the lowest earlier minimum on the surface to the saddle, in eV"}, {"quantity": "the largest rise on the whole way from the reactants to the products, any desorption included, in eV"}, {"quantity": "the saddle's energy from the gas, in eV"}, {"quantity": "the adsorption energy, in eV", "methods_and_checks": ["Plane-wave PAW DFT on slabs in the DFT code, with no zero-point terms. A learned potential proposed the structures, r²SCAN+rVV10 converged them, and any other method is a single point on those. This sort of step missed our check against measurements. Against 3 measured activation energies of hydrides' and HCl's sticking on Si(001) and Ge(001), with zero-point terms added and the lowest of our mechanisms for each, r²SCAN+rVV10 was off by 0.33 eV on average (98% of their mean size), and too low in each. On the same structures the error was 0.26 eV (77%) in HSE06-D3(BJ), 0.21 eV (62%) in rev-vdW-DF2, 0.19 eV (57%) in RPBE. An apparent activation energy of sticking is only a rough measure of the saddle's energy from the gas. RPBE has no dispersion term, so can put a state that dispersion binds, as it does a large adsorbed molecule, far too high. The methods' agreement is therefore also counted without it. A value “on a cluster” is a hybrid's on the slab, corrected to the named method on a cluster that is cut from it, and so isn't independent of that hybrid's."], "members": [{"member": "at the two atoms of one dimer (bare Ge and bare Ge)", "r²SCAN+rVV10": -0.48, "HSE06-D3(BJ)": -0.67, "rev-vdW-DF2": -0.44, "RPBE": 0.27, "ωB97M-V on a cluster": -0.62}, {"member": "at the two atoms of one dimer (bare Ge and bare Sn)", "note": "Its own record lists a doubt. Its reaction energy is for the product in which Si₂H₅ goes to the Sn atom and H to the Ge atom, and its other values are for a path on which Si₂H₅ goes to the Ge atom and H to the Sn atom.", "r²SCAN+rVV10": -0.46, "HSE06-D3(BJ)": -0.62, "rev-vdW-DF2": -0.39, "RPBE": 0.23, "ωB97M-V on a cluster": -0.56}], "agreement": {"margin": 0.03, "all methods but RPBE and ωB97M-V on a cluster": {"on_each_member's_sign": {"agree": 2, "disagree": 0}, "on_each_pair's_order": {"agree": 0, "disagree": 0, "too_close_to_tell": 1}}, "all methods": {"on_each_member's_sign": {"agree": 0, "disagree": 2}, "on_each_pair's_order": {"agree": 0, "disagree": 1}}, "HSE06-D3(BJ) against r²SCAN+rVV10": {"on_each_member's_sign": {"agree": 2, "disagree": 0}, "on_each_pair's_order": {"agree": 0, "disagree": 0, "too_close_to_tell": 1}, "mean_difference": -0.175, "mean_absolute_difference_as_percent_of_the_mean_size": 37.2, "mean_absolute_difference_in_changes_between_members_as_percent_of_their_mean_size": null}, "rev-vdW-DF2 against r²SCAN+rVV10": {"on_each_member's_sign": {"agree": 2, "disagree": 0}, "on_each_pair's_order": {"agree": 0, "disagree": 0, "too_close_to_tell": 1}, "mean_difference": 0.055, "mean_absolute_difference_as_percent_of_the_mean_size": 11.7, "mean_absolute_difference_in_changes_between_members_as_percent_of_their_mean_size": null}, "RPBE against r²SCAN+rVV10": {"on_each_member's_sign": {"agree": 0, "disagree": 2}, "on_each_pair's_order": {"agree": 0, "disagree": 0, "too_close_to_tell": 1}, "mean_difference": 0.72, "mean_absolute_difference_as_percent_of_the_mean_size": 153.2, "mean_absolute_difference_in_changes_between_members_as_percent_of_their_mean_size": null}, "ωB97M-V on a cluster against r²SCAN+rVV10": {"on_each_member's_sign": {"agree": 2, "disagree": 0}, "on_each_pair's_order": {"agree": 0, "disagree": 0, "too_close_to_tell": 1}, "mean_difference": -0.12, "mean_absolute_difference_as_percent_of_the_mean_size": 25.5, "mean_absolute_difference_in_changes_between_members_as_percent_of_their_mean_size": null}}}, {"quantity": "the reaction energy, in eV", "methods_and_checks": ["Plane-wave PAW DFT on slabs in the DFT code, with no zero-point terms. A learned potential proposed the structures, r²SCAN+rVV10 converged them, and any other method is a single point on those. This sort of step missed our check against measurements. Against 3 measured activation energies of hydrides' and HCl's sticking on Si(001) and Ge(001), with zero-point terms added and the lowest of our mechanisms for each, r²SCAN+rVV10 was off by 0.33 eV on average (98% of their mean size), and too low in each. On the same structures the error was 0.26 eV (77%) in HSE06-D3(BJ), 0.21 eV (62%) in rev-vdW-DF2, 0.19 eV (57%) in RPBE. An apparent activation energy of sticking is only a rough measure of the saddle's energy from the gas. RPBE has no dispersion term, so can put a state that dispersion binds, as it does a large adsorbed molecule, far too high. The methods' agreement is therefore also counted without it. A value “on a cluster” is a hybrid's on the slab, corrected to the named method on a cluster that is cut from it, and so isn't independent of that hybrid's."], "members": [{"member": "at the two atoms of one dimer (bare Ge and bare Ge)", "note": "In RPBE another of its products lies lower.", "r²SCAN+rVV10": -1.86, "HSE06-D3(BJ)": -2.04, "rev-vdW-DF2": -1.47, "RPBE": -0.85}, {"member": "at the two atoms of one dimer (bare Ge and bare Sn)", "note": "Its own record lists a doubt. Its reaction energy is for the product in which Si₂H₅ goes to the Sn atom and H to the Ge atom, and its other values are for a path on which Si₂H₅ goes to the Ge atom and H to the Sn atom.", "r²SCAN+rVV10": -1.57, "HSE06-D3(BJ)": -1.74, "rev-vdW-DF2": -1.17, "RPBE": -0.59}], "agreement": {"margin": 0.03, "all methods but RPBE": {"on_each_member's_sign": {"agree": 2, "disagree": 0}, "on_each_pair's_order": {"agree": 1, "disagree": 0}}, "all methods": {"on_each_member's_sign": {"agree": 2, "disagree": 0}, "on_each_pair's_order": {"agree": 1, "disagree": 0}}, "HSE06-D3(BJ) against r²SCAN+rVV10": {"on_each_member's_sign": {"agree": 2, "disagree": 0}, "on_each_pair's_order": {"agree": 1, "disagree": 0}, "mean_difference": -0.175, "mean_absolute_difference_as_percent_of_the_mean_size": 10.2, "mean_absolute_difference_in_changes_between_members_as_percent_of_their_mean_size": 3.4}, "rev-vdW-DF2 against r²SCAN+rVV10": {"on_each_member's_sign": {"agree": 2, "disagree": 0}, "on_each_pair's_order": {"agree": 1, "disagree": 0}, "mean_difference": 0.395, "mean_absolute_difference_as_percent_of_the_mean_size": 23.0, "mean_absolute_difference_in_changes_between_members_as_percent_of_their_mean_size": 3.4}, "RPBE against r²SCAN+rVV10": {"on_each_member's_sign": {"agree": 2, "disagree": 0}, "on_each_pair's_order": {"agree": 1, "disagree": 0}, "mean_difference": 0.995, "mean_absolute_difference_as_percent_of_the_mean_size": 58.0, "mean_absolute_difference_in_changes_between_members_as_percent_of_their_mean_size": 10.3}}}]}